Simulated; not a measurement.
{"formula": "Li2BeGeS4", "space_group": "I-4", "property": "electric field gradients and quadrupole couplings", "method": {"name": "r²SCAN", "program": "dft", "known_error": "In our tests on 74 crystals, 83 quadrupole couplings of various elements lay typically 10% from the measured ones, and within 25% four times in five, though small ones can be far off."}, "notes": ["The gradients are for atoms at rest. Vzz is the tensor's principal value of largest size. A coupling is the size of eQVzz/h, for the isotope's tabulated quadrupole moment Q (Stone, IAEA, INDC(NDS)-0833, 2021). A site's number counts its element's sites in the structure's order.", "The remaining notes are on the crystal's structure and ground state.", "The gap in r²SCAN is typically 20 to 30% too narrow, by our tests."], "values": {"sites": {"Li1": {"Vzz_1e21_V_per_m2": 0.096, "asymmetry": 0.0, "Vzz_axis": "along c", "isotope": "7Li", "quadrupole_coupling_size_MHz": 0.093, "highest_NQR_line_MHz": 0.046}, "Li2": {"Vzz_1e21_V_per_m2": 0.106, "asymmetry": 0.0, "Vzz_axis": "along c", "isotope": "7Li", "quadrupole_coupling_size_MHz": 0.103, "highest_NQR_line_MHz": 0.051}, "Be": {"Vzz_1e21_V_per_m2": 0.029, "asymmetry": 0.0, "isotope": "9Be", "quadrupole_coupling_size_MHz": 0.038, "highest_NQR_line_MHz": 0.019}, "Ge": {"Vzz_1e21_V_per_m2": 0.101, "asymmetry": 0.0, "isotope": "73Ge", "quadrupole_coupling_size_MHz": 0.478, "highest_NQR_line_MHz": 0.08}, "S": {"Vzz_1e21_V_per_m2": 15.0, "asymmetry": 0.38, "isotope": "33S", "quadrupole_coupling_size_MHz": 25.2, "highest_NQR_line_MHz": 12.9}}}, "structure": {"cell": {"a": 5.516, "c": 9.66}, "sites": [["Li", "2a", 0, 0, 0], ["Li", "2c", 0, 0.5, 0.25], ["Be", "2b", 0, 0, 0.5], ["Ge", "2d", 0, 0.5, 0.75], ["S", "8g", 0.2109, 0.2441, 0.6188]], "relaxed_in": "r²SCAN", "starting_structure": "a calculated one from the Alexandria database"}, "ground_state": {"method": "r²SCAN", "program": "dft", "energy_above_hull_meV_per_atom": 0, "magnetic_order": "none"}, "run_times": {"this_property": ["r²SCAN single point with electric field gradients (8 atoms, 245 k-points): 10 s on 4 vCPUs (Intel Xeon)."]}}